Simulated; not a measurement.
{"formula": "Sr2ZnSbAs", "space_group": "Cmc2_1", "property": "Pockels effect", "method": {"name": "r²SCAN perturbation theory for χ⁽²⁾, the Raman tensors and the Born charges, and r²SCAN+rVV10 finite displacements for the vibrations at Γ, in a clamped cell at 0 K and at low optical frequency", "program": "The DFT code, with our own scripts for combining those by Veithen, Gonze and Ghosez's formula", "known_error": "In our tests on three crystals whose gaps in r²SCAN are under 1.5 eV, CdSe's r was 0.9 times the measured one, GaAs's 1.4 times, and CuCl's had the wrong sign."}, "notes": ["r is in Voigt's notation, with x, y and z along a, b and c. Symmetry gives the entries that aren't listed, and all change sign in the inverted crystal.", "Each largest value is over all polarisations of the light and directions of the field. The field's sense, which isn't given, is the one that makes r positive, and its parts' signs follow that.", "A field E changes the refractive index n by −n³rE/2.", "The values leave out spin–orbit coupling."], "caution": "The crystal's structure or ground state is in some doubt; see the notes after the results.", "structure": {"cell": {"a": 4.412, "b": 18.491, "c": 7.268}, "sites": [["Sr", "4a", 0, 0.0122, 0], ["Sr", "4a", 0, 0.1946, 0.2496], ["Zn", "4a", 0, 0.3747, 0.0809], ["Sb", "4a", 0, 0.1657, 0.7494], ["As", "4a", 0, 0.428, 0.7753]], "relaxed_in": "r²SCAN+rVV10", "starting_structure": "a calculated one, made by putting other elements into a structure from the Materials Project or the Crystallography Open Database and relaxing it with the learned potential PET-OMat"}, "values": {"largest_r_pm_per_V": 1.55, "largest_n3r_pm_per_V": 45.5, "largest_n3r_over_the_permittivity_along_the_field_pm_per_V": 2.82, "of_the_largest_r": {"light_polarised": "at θ = 47° from z and φ = 0° from x", "field": "at θ = 70° from z and φ = 0° from x", "electrons_part_pm_per_V": 1.3, "ions_part_pm_per_V": 0.26, "clamped_permittivity_along_the_field": 16.1, "vibrations_that_give_most": [{"frequency_cm-1": 154, "part_pm_per_V": 0.67, "kinetic_energy": "66% on As and 33% on Sr"}]}, "r_pm_per_V": {"r51": -1.46, "r23": -1.04, "r13": -0.82, "r33": -0.2, "r42": 0.1}, "electrons_parts_pm_per_V": {"r51": -1.22, "r23": 0.09, "r13": -1.03, "r33": 0.19, "r42": 0.09}, "ions_parts_pm_per_V": {"r51": -0.25, "r23": -1.13, "r13": 0.21, "r33": -0.39, "r42": 0.02}, "refractive_indices_for_light_polarised": {"along a": 3.197, "along b": 2.882, "along c": 2.945}}, "ground_state": {"method": "r²SCAN+rVV10", "program": "dft", "energy_above_hull_meV_per_atom": 2, "magnetic_order": "none"}, "notes_on_the_results": {"notes": ["The electrons' response keeps r²SCAN's own gap, which is about 0.7 eV on its k-mesh, though a mesh can miss the band edges. The cell is clamped, as above its acoustic resonances, so the part that a piezoelectric strain adds is left out.", "The product n³r is largest for about the same light and field as r.", "The ratio of n³r to the clamped permittivity along the field is largest for about the same light and field as r.", "The remaining notes are on the crystal's structure and ground state.", "In r²SCAN+rVV10, a gap as narrow as this crystal's is often half the real one, or less."]}, "run_times": {"this_property": ["r²SCAN DFPT Raman tensors and χ⁽²⁾ with their ground state (10 atoms, 36 k-points, 972-point k-mesh for the density and further k-points of its own for the field's response): 9.9 min on 16 vCPUs (AMD EPYC).", "r²SCAN+rVV10 finite-difference Γ-point phonons with their ground state (10 atoms, 120 k-points): 81 s on 16 vCPUs (AMD EPYC).", "r²SCAN DFPT permittivity and Born charges with their ground state (10 atoms, 120 k-points, 630-point k-mesh for the density and further k-points of its own for the field's response): 1.9 min on 16 vCPUs (AMD EPYC).", "Together these used 3.5 vCPU-hours."]}}